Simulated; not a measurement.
{"material": "amorphous Ge₃₈Sb₈Te₅₄", "family": "selector and phase-change alloys", "design": {"base": "Te", "second": "Ge", "second_percent": 38, "third": "Sb", "third_percent": 8, "fourth": null, "fourth_percent": 0}, "nominal_atomic_percent": {"Ge": 38.0, "Sb": 8.0, "Te": 54.0}, "method": "One cell of this glass, which learned potentials quenched from the melt and DFT then relaxed. One cell's values scatter about the glass's. The melts were cooled under a load, which was chosen to bring six trial glasses near their measured densities. So fast a quench leaves more disorder than a real glass has, and the composition may really crystallise or unmix. VASP then calculated the cells in r²SCAN+rVV10 at one k-point, without spin. A cell counts as relaxed if no force is over 0.15 eV/Å. A learned potential proposes how the ions follow a strain or a field, and directions in which it slides are pinned. That can leave one cell's modulus a fifth too high. The moduli are Voigt's averages, an upper bound. Neighbours are counted within 0.4 Å of the sum of their covalent radii but not across four-membered rings, and their means are over the atoms. The mean bond length averages each kind of bond's median. The formation energy is from the elements' crystals and molecules, whose runs had their own cutoff and k-meshes, with no correction. The electrons' responses are plain r²SCAN's. The spectrum is of independent electrons on a finer mesh, with the empty bands raised by HSE06's shift. Tauc's line is fitted where α is 100,000 to 400,000 per cm. The index is at 1550 nm, from that spectrum alone. The index leaves out the defects' absorption, below the Tauc gap or under 0.25 eV in r²SCAN. A nearly gapless cell's index can be a fifth from the others'.", "check_against_measurements": {"summary": "Against measurements on chalcogenide films and glasses, this method's mean error, and its root-mean-square error in a change, were: density 3% low and 4% (32 cases, and 1 with no value); Young's modulus 14% low and 20% (32 cases); index 7% high and 11% (18 cases); dielectric constant κ 4% high and 24% (8 cases, and 2 with no value); Tauc gap 22% low and 29% (27 cases). Over amorphous materials of all sorts, they were 1% high and 2% for 50 bond lengths, and 1% high and 13% for 53 coordination numbers. Between like materials the Tauc gap did no better than predicting no change. There were too few cases to judge dielectric constant κ. No formation energy or thermal conductivity was compared.", "properties": {"density": {"bar": "met", "least_change_taken_as_resolved": "10%"}, "Young's modulus": {"bar": "missed, with an error in a change of 20%, against a bar of 13% and 44% for predicting no change", "least_change_taken_as_resolved": "22%"}, "refractive index": {"bar": "missed, with an error in a change of 11%, against a bar of 3.5% and 22% for predicting no change", "least_change_taken_as_resolved": "13%"}, "mean bond length": {"bar": "missed, with an error in a change of 2.7% among films, against a bar of 2% and 22% for predicting no change", "least_change_taken_as_resolved": "4%"}, "mean coordination number": {"bar": "missed, with an error in a change of 13% (15% among films), against a bar of 10% and 69% for predicting no change", "least_change_taken_as_resolved": "17%"}}, "failed": {"Tauc gap, between like materials": "an error in a change of 29%, against a bar of 9% and 24% for predicting no change"}}, "atoms_in_the_cell": {"Ge": 38, "Sb": 8, "Te": 54}, "density_g_per_cm3": 5.412, "youngs_modulus_gpa": 21.131, "mean_coordination": 2.88, "mean_bond_length_angstrom": 2.734, "formation_energy_ev_per_atom": 0.057, "bulk_modulus_gpa": 16.853, "shear_modulus_gpa": 8.184, "failures": [], "structure_from_the_learned_potential": {"cubic_cell_side_angstrom": 14.68, "positions_angstrom": {"Ge": [[13.411, 6.204, 6.325], [7.573, 12.048, 13.04], [6.713, 12.053, 4.859], [11.458, 11.104, 3.662], [10.164, 6.276, 2.984], [5.222, 9.998, 5.336], [0.475, 5.378, 11.495], [3.613, 4.781, 13.074], [11.25, 0.215, 9.85], [8.391, 3.885, 5.106], [12.245, 6.718, 9.881], [9.797, 0.947, 0.322], [0.622, 3.324, 8.494], [13.21, 14.118, 1.802], [7.732, 4.192, 14.332], [7.681, 3.321, 8.091], [3.204, 8.677, 8.637], [13.696, 5.337, 2.557], [13.067, 8.639, 2.09], [10.959, 8.707, 3.911], [9.128, 1.16, 12.655], [7.537, 7.189, 3.531], [2.057, 10.853, 9.232], [9.835, 12.117, 2.031], [14.51, 9.299, 5.565], [7.019, 0.617, 6.223], [4.727, 2.537, 10.007], [3.219, 5.43, 10.612], [0.097, 13.977, 9.397], [7.988, 11.044, 0.677], [6.684, 7.707, 13.2], [13.237, 10.787, 10.638], [5.115, 6.42, 6.593], [9.89, 9.671, 10.794], [11.16, 2.707, 1.577], [8.192, 4.048, 10.73], [9.447, 10.606, 6.957], [13.84, 1.926, 5.081]], "Sb": [[1.452, 8.559, 12.729], [2.591, 14.566, 10.248], [8.79, 13.912, 3.727], [0.06, 2.839, 2.372], [2.612, 13.265, 6.353], [1.853, 10.481, 1.572], [4.613, 13.625, 0.705], [2.912, 2.054, 4.675]], "Te": [[7.34, 10.029, 11.346], [2.768, 2.277, 13.405], [11.436, 0.807, 3.486], [3.896, 7.978, 11.093], [14.112, 8.398, 9.335], [6.707, 0.972, 8.988], [0.711, 2.627, 11.559], [14.671, 11.82, 7.842], [7.418, 12.397, 7.403], [13.56, 1.199, 8.022], [11.144, 13.336, 0.073], [8.467, 6.324, 6.0], [11.953, 8.596, 6.333], [11.959, 6.352, 0.844], [5.666, 5.082, 9.486], [5.188, 13.043, 12.708], [7.494, 0.392, 1.352], [4.848, 14.069, 4.724], [1.828, 13.047, 0.406], [12.607, 5.744, 12.219], [2.356, 6.666, 7.284], [8.479, 8.501, 0.398], [1.339, 5.783, 14.036], [9.726, 2.188, 6.583], [9.8, 7.489, 9.383], [12.232, 4.727, 8.23], [4.09, 12.507, 8.875], [2.69, 10.65, 5.307], [6.782, 2.4, 12.444], [2.898, 1.733, 8.054], [5.61, 11.197, 1.823], [10.834, 12.59, 5.718], [8.79, 6.005, 12.551], [10.806, 11.482, 9.203], [9.067, 13.576, 11.404], [8.676, 3.835, 2.51], [14.238, 9.941, 14.677], [0.914, 0.023, 4.135], [2.817, 3.217, 2.08], [1.019, 4.023, 5.679], [14.057, 11.297, 3.705], [5.926, 3.23, 5.695], [4.835, 7.743, 4.002], [10.847, 2.547, 11.293], [0.463, 7.454, 3.372], [1.477, 11.413, 11.696], [8.431, 9.644, 4.135], [13.74, 1.529, 0.121], [3.589, 9.129, 14.48], [13.181, 13.839, 11.44], [11.982, 4.791, 4.489], [5.712, 8.979, 7.783], [5.411, 5.404, 0.253], [11.59, 9.78, 12.693]]}}, "structure_relaxed_by_dft": {"cubic_cell_side_angstrom": 14.827, "positions_angstrom": {"Ge": [[13.498, 6.215, 6.325], [7.66, 12.193, 13.152], [6.807, 12.149, 4.961], [11.512, 11.15, 3.652], [10.161, 6.424, 2.938], [5.1, 10.256, 5.436], [0.689, 5.18, 11.583], [3.866, 4.914, 13.123], [11.473, 0.149, 10.144], [8.493, 3.811, 5.066], [12.501, 6.673, 9.976], [9.809, 0.951, 0.228], [0.471, 3.347, 8.629], [13.205, 14.274, 1.908], [7.822, 4.28, 14.487], [7.78, 3.318, 8.104], [3.143, 8.787, 8.733], [13.555, 5.467, 2.484], [13.312, 8.833, 2.094], [11.0, 8.741, 3.942], [9.209, 1.156, 12.675], [7.525, 7.186, 3.614], [2.081, 11.012, 9.311], [9.877, 12.266, 2.037], [14.612, 9.177, 5.539], [7.11, 0.564, 6.402], [4.874, 2.79, 10.101], [3.463, 5.504, 10.602], [0.078, 14.12, 9.63], [7.984, 11.239, 0.693], [6.793, 7.841, 13.403], [13.413, 10.819, 10.806], [5.114, 6.679, 6.568], [10.081, 9.692, 10.89], [11.075, 2.805, 1.466], [8.369, 4.418, 10.813], [9.664, 10.733, 7.023], [13.877, 1.974, 5.054]], "Sb": [[1.537, 8.56, 12.826], [2.56, 14.824, 10.439], [8.883, 14.077, 3.749], [14.667, 2.998, 2.417], [2.607, 13.539, 6.494], [1.991, 10.669, 1.465], [4.612, 13.845, 0.544], [2.823, 2.044, 4.711]], "Te": [[7.537, 10.086, 11.502], [3.415, 2.26, 13.171], [11.387, 0.947, 3.432], [3.997, 8.08, 11.148], [14.234, 8.458, 9.358], [6.723, 0.995, 9.155], [0.899, 2.395, 11.954], [14.795, 12.013, 8.028], [7.557, 12.387, 7.502], [13.624, 1.13, 8.244], [11.229, 13.486, 0.098], [8.593, 6.255, 6.018], [12.032, 8.648, 6.374], [11.891, 6.535, 0.782], [6.014, 5.303, 9.527], [5.206, 12.977, 12.742], [7.557, 0.272, 1.314], [4.895, 14.231, 4.907], [1.837, 13.295, 0.398], [12.986, 5.68, 12.313], [2.381, 6.735, 7.382], [8.427, 8.679, 0.566], [1.541, 5.717, 14.148], [9.826, 2.131, 6.61], [10.008, 7.435, 9.524], [12.333, 4.714, 8.258], [4.08, 12.713, 8.965], [2.571, 10.88, 5.458], [6.941, 2.578, 12.504], [2.874, 1.779, 8.236], [5.611, 11.493, 1.861], [11.015, 12.714, 5.697], [8.937, 6.193, 12.845], [11.035, 11.553, 9.318], [9.106, 13.686, 11.423], [8.584, 3.79, 2.409], [14.516, 10.046, 14.782], [0.855, 0.032, 4.207], [2.586, 3.401, 2.209], [0.898, 4.014, 5.898], [14.145, 11.172, 3.693], [6.049, 3.131, 5.825], [4.828, 8.016, 4.058], [11.105, 2.476, 11.533], [0.414, 7.36, 3.326], [1.622, 11.423, 11.805], [8.478, 9.637, 4.308], [13.81, 1.49, 0.215], [3.683, 9.295, 14.522], [13.378, 13.843, 11.725], [11.931, 4.899, 4.496], [5.634, 9.138, 7.853], [5.504, 5.454, 0.304], [11.724, 9.807, 12.829]]}}, "run_times": ["melt and quench on a learned NEP in LAMMPS, and an anneal on PET-MAD-S 1.6, 6 runs (100 atoms): 906 to 1,133 s each on 4 vCPUs (AMD EPYC).", "r²SCAN+rVV10 relaxation in VASP, 5 runs (100 atoms): 806 to 3,347 s each on 16 vCPUs (AMD EPYC).", "r²SCAN response to a field in VASP, with no result, 3 runs: 60 to 74 s each on 16 vCPUs (AMD EPYC, Intel Xeon).", "r²SCAN+rVV10 elastic constants in VASP, 5 runs (100 atoms): 778 to 1,852 s each on 16 vCPUs (AMD EPYC, Intel Xeon).", "HSE06 levels in VASP, 4 runs (100 atoms): 183 to 282 s each on 16 vCPUs (AMD EPYC, Intel Xeon).", "r²SCAN optical spectrum in VASP, 4 runs (100 atoms): 455 to 689 s each on 16 vCPUs (AMD EPYC, Intel Xeon).", "r²SCAN response to a field in VASP (100 atoms): 2,749 s on 16 vCPUs (AMD EPYC).", "r²SCAN+rVV10 force constants in VASP (100 atoms): 893 s on 16 vCPUs (AMD EPYC)."]}